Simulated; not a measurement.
{"formula": "Y4IrIn3", "space_group": "P4/mmm", "property": "electric field gradients and quadrupole couplings", "method": {"name": "r²SCAN", "program": "dft", "known_error": "These runs use the DFT code's usual PAW data, as the ground state did."}, "notes": ["The gradients are for atoms at rest. Vzz is the tensor's principal value of largest size. A coupling is the size of eQVzz/h, for the isotope's tabulated quadrupole moment Q (Stone, IAEA, INDC(NDS)-0833, 2021). A site's number counts its element's sites in the structure's order.", "Spin–orbit coupling is left out, which can move the gradients at and beside Ir and In. In our tests it moved some heavy elements' by next to nothing, and Bi's in Bi₂Se₃ by over half.", "The gradients are those of the magnetic state, whose order, uneven filling of the orbitals or slight distortion can give a site a gradient or an asymmetry that the structure's symmetry forbids. Where it makes a site's atoms differ, the largest is given. An NQR line leaves out the hyperfine field of that order, which would split it."], "caution": "Some of these results are doubtful; see the notes after them.", "structure": {"cell": {"a": 3.462, "c": 16.622}, "sites": [["Y", "2g", 0, 0, 0.1001], ["Y", "2g", 0, 0, 0.3679], ["Ir", "1c", 0.5, 0.5, 0], ["In", "1d", 0.5, 0.5, 0.5], ["In", "2h", 0.5, 0.5, 0.238]], "relaxed_in": "r²SCAN", "starting_structure": "a calculated one from the Alexandria database"}, "values": {"sites": {"Y1": {"Vzz_1e21_V_per_m2": 1.16, "asymmetry": 0.0}, "Y2": {"Vzz_1e21_V_per_m2": 0.73, "asymmetry": 0.0}, "Ir": {"Vzz_1e21_V_per_m2": 7.5, "asymmetry": 0.0, "Vzz_axis": "along c", "isotope": "191Ir", "quadrupole_coupling_size_MHz": 148, "highest_NQR_line_MHz": 74.0}, "In1": {"Vzz_1e21_V_per_m2": -12.0, "asymmetry": 0.0, "isotope": "115In", "quadrupole_coupling_size_MHz": 224, "highest_NQR_line_MHz": 37.3}, "In2": {"Vzz_1e21_V_per_m2": -9.91, "asymmetry": 0.0, "isotope": "115In", "quadrupole_coupling_size_MHz": 185, "highest_NQR_line_MHz": 30.8}}}, "ground_state": {"method": "r²SCAN", "program": "dft", "energy_above_hull_meV_per_atom": 39, "magnetic_order": "ferrimagnetic", "kind_of_order_is_decided_in_this_method": false}, "notes_on_the_results": {"notes": ["At Ir, a coarser mesh of k-points changes the gradient by 16%.", "By Löwdin's projections in the DFT code, Ir's d orbitals hold 8.13 electrons, and dxy + dx²−y² − (dxz + dyz)/2 − dz² is −0.06, with z along the axis of Vzz. These counts move charge from anions to cations, so they compare only between sites with like neighbours, and to about 0.03 electron. A positive imbalance makes Vzz more positive, but uneven p orbitals, which aren't counted, often outweigh it.", "The gradient at Ir is less sure than the known error says.", "At Y1, Y2, In1 and In2, a coarser mesh of k-points may change the gradient by up to a quarter, or by 0.04 × 10²¹ V/m² where it is small.", "The remaining notes are on the crystal's structure and ground state.", "DFT often gives a metal weak moments that the real one lacks, so this one's may not be real."]}, "run_times": {"this_property": ["r²SCAN single point with electric field gradients (8 atoms, 2,028 k-points, spin-polarised): 2.2 min on 16 vCPUs (Intel Xeon).", "r²SCAN single point with electric field gradients on a coarser k-mesh as a check, 3 runs (8 atoms, 972 k-points, spin-polarised): 2.9 to 27 min each on 4 vCPUs (Intel Xeon), summing to 37 min.", "r²SCAN search for the lowest filling of the orbitals with electric field gradients on a coarser k-mesh as a check (8 atoms, 972 k-points, spin-polarised): 26 min on 4 vCPUs (Intel Xeon).", "r²SCAN single point (8 atoms, 400 k-points, spin-polarised): 1.9 min on 4 vCPUs (AMD EPYC).", "Together these used 4.9 vCPU-hours."]}}